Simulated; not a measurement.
{"formula": "Ca2CrHfO6", "space_group": "P2_1/c", "property": "band gap and magnetic moments under pressure", "method": {"name": "r²SCAN+U (U = 1 eV on Cr), from cells of slightly less and more volume with the shape and atoms relaxed, at 0 K", "program": "dft", "known_error": "In our tests of r²SCAN on nine mostly stiff crystals without moments, the gap's dE/d ln V was on average 1.0 eV from the measured one and its dE/dP 7 meV per GPa, though a soft crystal's error per GPa can be many times that, and those tests say nothing of a magnet's slopes."}, "notes": ["The slopes leave out spin–orbit coupling, which can change them.", "The remaining notes are on the crystal's structure and ground state.", "r²SCAN+U can choose the wrong magnetic order, or give one to a crystal that really has none."], "caution": "Some of these results are doubtful; see the notes after them.", "structure": {"cell": {"a": 5.425, "b": 5.566, "c": 9.377, "beta": 125}, "sites": [["Ca", "4e", 0.237, 0.0467, 0.7489], ["Cr", "2a", 0, 0, 0], ["Hf", "2d", 0.5, 0, 0.5], ["O", "4e", 0.1528, 0.2133, 0.4521], ["O", "4e", 0.2375, 0.6982, 0.4563], ["O", "4e", 0.3243, 0.0249, 0.2382]], "relaxed_in": "r²SCAN+U (U = 1 eV on Cr)", "starting_structure": "a calculated one from the Alexandria database"}, "values": {"gap_slope_with_pressure_meV_per_GPa": null, "gap_slope_with_log_volume_eV": null, "least_direct_gap_slope_with_log_volume_eV": -0.15, "log_moment_slope_with_log_volume": 0.44, "hydrostatic_bulk_modulus_GPa": 183}, "ground_state": {"method": "r²SCAN+U", "program": "dft", "energy_above_hull_meV_per_atom": 42, "band_gap_eV": 0.76, "band_gap_with_spin_orbit_eV": 0.76, "magnetic_order": "ferromagnetic"}, "notes_on_the_results": {"notes": ["With 2% less and more volume (steps of 0.02 in ln V), and the shape and atoms relaxed, in the same magnetic order, the pressure changes by +3.82 and −3.51 GPa, which is a bulk modulus of 183 GPa. Each 1% of volume changes a by 0.35%, b by 0.32% and c by 0.35%, and the angles too.", "The r²SCAN+U gap changes by −6 meV when squeezed and by −2 meV when stretched. Those make no single slope. The squeezed side alone gives a dE/d ln V of 0.30 eV and the stretched side −0.10, and neither counts as a result.", "The least direct gap changes by +2 meV when squeezed and by −4 meV when stretched, so its dE/d ln V is −0.15 eV and its dE/dP is 0.8 meV per GPa.", "The integral of the spin density's size, which is 0.24 μB per atom, changes by −0.83% when squeezed and by +0.91% when stretched, so d ln m/d ln V is 0.44. The net moment doesn't change.", "A slope of under 1 eV in the volume is within the method's error, so even its sign is unsure.", "The remaining notes are on the crystal's structure and ground state.", "In our tests on oxides of tetravalent or pentavalent Cr, so narrow a gap in r²SCAN with a U was typically a quarter of HSE06's. So it may be several times too narrow, though the only one that we could set against measurement was too wide."]}, "run_times": {"this_property": ["r²SCAN+U relaxation in a fixed cell, 7 runs (20 atoms, 168 k-points, spin-polarised): from 35 s (2 steps) to 68 s (5 steps) on 16 vCPUs (AMD EPYC), summing to 6.0 min.", "r²SCAN+U single point with band energies, 3 runs (20 atoms, 168 k-points, spin-polarised): from 27 s (bands at 67 k-points) to 37 s (bands at 47 k-points) on 16 vCPUs (AMD EPYC), summing to 98 s.", "Together these used 2.0 vCPU-hours."]}}